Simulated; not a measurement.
{"formula": "CuFeO2", "space_group": "R-3m", "property": "relaxed structure and ground state", "method": {"name": "r²SCAN+D3", "program": "dft", "in_general": "The crystal is relaxed with density functional theory in a plane-wave PAW code, using r²SCAN+D3, with spin. That is r²SCAN, a meta-GGA functional, with the D3(BJ) correction for dispersion forces. DFT starts from a learned potential's guess (PET-MAD or PET-OMat) where that lies near the starting structure, and from the starting structure too where the guess goes far. A few collinear magnetic orders are tried wherever a moment survives, and the relaxation keeps the starting symmetry unless such an order lowers it. All this is at 0 K, for perfectly ordered crystals, without zero-point energy, spin–orbit coupling or a Hubbard U. D3 adds an attraction between pairs of atoms, whose strength goes by their elements and their numbers of neighbours. It is used with Becke–Johnson damping and without its three-body term. D4 has one, but its pair terms differ too, since they depend on charges and have other fitted numbers. In the binding between layers, chains or molecules, that difference outweighed the triples in about half of 38 crystals that we compared. For some elements the pairs' strength can change abruptly with the number of neighbours, which put steps of up to 75 meV per atom in the energies of their measured crystals as we scaled the cells. Such steps turned up with Cr, Mn, Fe, Co, Ni, Ge, Mo, Tc, Ru, Pd, In, Sn, W, Re, Tl and Pb, though seldom with some of them.", "caveats": ["r²SCAN binds monovalent Cu in oxides too weakly against divalent Cu and the metal, by about 0.1 eV for each Cu atom in our test against measurement. So it makes Cu₂O unstable against CuO and Cu, though the real one is stable."]}, "notes": ["r²SCAN binds monovalent Cu in oxides too weakly against divalent Cu and the metal, by about 0.1 eV for each Cu atom in our test against measurement. So it makes Cu₂O unstable against CuO and Cu, though the real one is stable.", "The dispersion term of r²SCAN+D3 can change abruptly with an atom's number of neighbours. As we scaled measured crystals' cells, this put steps of up to 43 meV per atom in the energies of some with Fe. We didn't check this crystal or its elements' references for such a step. One could make its cell and energy wrong."], "structure": {"cell": {"a": 3.016, "c": 17.071}, "sites": [["Cu", "3a", 0, 0, 0], ["Fe", "3b", 0, 0, 0.5], ["O", "6c", 0, 0, 0.1065]], "relaxed_in": "r²SCAN+D3", "starting_structure": "a measured one from the Crystallography Open Database", "before_relaxation": {"space_group": "R-3m", "cell": {"a": 3.035, "c": 17.166}, "sites": [["Cu", "3a", 0, 0, 0], ["Fe", "3b", 0, 0, 0.5], ["O", "6c", 0, 0, 0.104]]}}, "values": {"volume_Å3_per_atom": 11.21, "density_g_per_cm3": 5.61, "formation_energy_eV_per_atom": -1.203, "band_gap_eV": 0.63, "least_direct_gap_eV": 0.77, "magnetic_order": "antiferromagnetic", "net_spin_moment_μB_per_formula_unit": 0.0, "largest_atomic_spin_moment_μB": 3.86}, "measured": ["Measured at an unlisted temperature: a = 3.035 Å and c = 17.166 Å (Solid State Sciences 5, 1239, 2003; COD 1533117). The relaxed volume is 1.8% smaller. In the measured cell, the relaxed fractional coordinates put every atom within 0.05 Å of its measured place."], "notes_on_the_results": {"notes": ["Relaxed CuFeO₂: space group R-3m, 4 atoms in the primitive cell, 11.21 Å³ per atom, 5.61 g/cm³", "Neighbours: Cu has 2 O at 1.82 Å (180° apart). Fe has 6 O at 2.02 Å [FeO₆ octahedron, angles 84 to 96°]. O has 1 Cu at 1.82 Å and 3 Fe at 2.02 Å. The shortest Cu–Cu distance is 3.02 Å, Fe–Fe 3.02 Å and Cu–Fe 3.34 Å.", "Formation energy: −1.203 eV per atom, from fcc Cu (space group Fm-3m), ferromagnetic bcc Fe (space group Im-3m) and O₂ molecules.", "Magnetism: antiferromagnetic, with no net moment. Spins are opposed in 2/3 of the Fe–Fe pairs at 3.02 Å. The moments within atomic spheres, whose radii are about 0.4 of each atom's shortest bond and so grow with it, are Fe ±3.86, O ±0.09 μB.", "This is the lowest state found from 11 collinear starts. On the structure relaxed from parallel spins, rougher runs with fewer k-points give the states these energies in meV per Fe, by the share of Fe–Fe pairs that are opposed: this order (2/3 at 3.01 Å and 2/3 at 5.98 Å), −29; 2/3 at 3.01 Å and half at 5.98 Å, −28; 2/3 at 3.01 Å and 1/3 at 5.98 Å, −27; 1/3 at 3.01 Å and 5/6 at 5.98 Å, −26; parallel, 0. With each relaxed and with the full k-points, this state lies 35 meV per Fe below parallel spins. The list leaves out further states, from −25 up.", "This order strains the crystal by up to 0.5% and shifts atoms by up to 0.01 Å, which is averaged out in the structure above.", "Band gap (r²SCAN+D3): 0.63 eV, indirect. The least direct gap is 0.77 eV. That is in the zone of the magnetic cell, which is 4 times as large as the crystal's primitive cell and folds its bands."]}, "run_times": {"this_calculation": ["r²SCAN+D3 single point, 13 runs: from 5 s (4 atoms, 256 k-points, spin-polarised, light settings) to 32 s (16 atoms, 64 k-points, spin-polarised, light settings) on 4 vCPUs, summing to 3.2 min.", "r²SCAN+D3 single point, 3 runs (spin-polarised): from 11 s (16 atoms, 64 k-points, light settings) to 32 s (16 atoms, 216 k-points) on 16 vCPUs (AMD EPYC), summing to 59 s.", "r²SCAN+D3 relaxation (4 atoms, 400 k-points, spin-polarised, 6 steps): 19 s on 4 vCPUs (Intel Xeon).", "r²SCAN+D3 relaxation, 2 runs (spin-polarised): 7 s (8 atoms, 200 k-points, 5 steps) and 50 s (16 atoms, 120 k-points, 6 steps) on 16 vCPUs (Intel Xeon).", "r²SCAN+D3 single point with band energies, 2 runs (16 atoms, 216 k-points, spin-polarised): 18 s (bands at 48 k-points) and 37 s (bands at 191 k-points) on 16 vCPUs.", "s-dftd3, D3 dispersion energies at several volumes (4 atoms): 2 s on 4 vCPUs (AMD EPYC).", "Together these used 60 vCPU-minutes."]}}